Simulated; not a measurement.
{"reaction": "[Pb(NO₃)(H₂O)₄]⁺ + NO₃⁻ ⇌ [Pb(NO₃)₂(H₂O)₂] + 2 H₂O", "what": "Binding of NO₃⁻, to give Pb(II) with 2 × nitrate, at a net charge of 0", "ligand": {"name": "nitrate", "as_a_neutral_molecule": "HNO₃", "SMILES_without_its_movable_protons,_and_with_its_donors_numbered": "[O-:1][N+]([O-:2])=[O:3]"}, "about": "An equilibrium in water at 25 °C and infinite dilution, of the sort that decides what wet etches, cleans and polishes dissolve and keep in solution. A complex here has one central atom, and is given in its lowest form found, with whatever number of bound waters that has. Ions and ligands are crossed to fill series, so many of these species would really precipitate, polymerise or react further, or form too slowly to be seen, and none of that is considered.", "series": ["Binding of NO₃⁻, to give M(II) with 2 × nitrate, at a net charge of 0", "Binding of L, with a charge of −1, to give Pb(II) with 2 × L, at a net charge of 0", "Binding of NO₃⁻, to give Pb(II) with n × nitrate, at a net charge of +2 − n"], "method": {"solvent": "There are two models of the water, both inside a continuum. The fuller one gives each solute 12 explicit outer waters, beyond any that are bound to its centre. The other has no outer waters. The continuum has no hydrogen bonds, and hydrates small or highly charged ions too weakly, so without outer waters a reaction that neutralises charge is often too favourable by many powers of ten.", "structures": "The learned potential OrbMol-v2, with a cheap continuum and corrections from DFT, searched the number of bound waters, the donors, the protons' places, the shape and the conformation. The lowest forms were then relaxed in B3LYP-D4 by PySCF, in C-PCM water with SMD's radii, with def2-SVP on H to F, def2-TZVP on heavier atoms (less the main groups' f functions), and diffuse functions on N, chalcogens and halogens. They were ranked by their free energy in ωB97M-V, the main method, less 8 kJ/mol for each bound water, which is our estimate of its gain from outer waters. The lowest was given outer waters, as were any close second and any likely form with one or two more bound waters, which may last only among outer ones. The lowest of those was then taken, by that method and the potential's vibrations, or by DFT's own where those were in doubt. It's used in every method. The model with no outer waters uses the form from which that cluster was begun, which needn't be its own lowest. Except under its clusters, a species is described below as it is with no outer waters.", "outer_waters": "The learned potential searched about 250 arrangements of the outer waters on that form, and B3LYP-D4 relaxed the whole of the likeliest cluster in which the solute keeps its protons and ligands. Its vibrations are from one-sided differences of DFT's forces, less the potential's estimate of their anharmonic error. A solute X has the chemical potential of X(H₂O)₁₂, less that of (H₂O)₁₂ at a twelfth of the liquid's concentration. One minimum so stands for the liquid's many arrangements. Bound waters may come off as it relaxes, which leaves more than 12 outer ones, and those further ones are subtracted at water's own chemical potential. The solute's conformation isn't searched again among the waters, so it may keep an inner hydrogen bond that they would really open. A free ligand, or an ion with only water's ligands, usually has the mean of two or three independent searches. Any CCSD(T) value with outer waters is ωB97M-V's, plus what CCSD(T) changes in the reaction without them, in which each proton is for this counted as H₃O⁺ less H₂O. There is none if a species has another form among the waters.", "free_energies": "All methods share the terms for nuclear motion: a rigid rotor with B3LYP-D4's unscaled harmonic vibrations, from differences of its forces, with Grimme's free-rotor entropy for modes under about 100 cm⁻¹. Small imaginary wavenumbers, which waters' nearly free turns often give, count as real. The terms include the spin's multiplicity and the symmetry number, which for a complex and its clusters is that of its donors on the nearest ideal polyhedron, halved if it's chiral and its ligand isn't. A linear complex has the whole molecule's, if that is larger. Other forms, conformers and orbital degeneracy aren't counted. Solutes are at 1 mol/L, and water is the pure liquid.", "energies": "Final energies are single points by PySCF, in the def2-TZVPD basis with density fitting, in SMD's continuum of water at 25 °C, with SMD18's radii for Br and I and at least 2 Å for each metal. Elements past Kr have def2's scalar-relativistic core potentials, and there is no other relativity, no spin–orbit coupling and no counterpoise correction. The second continuum is C-PCM, with 1.2 times the van der Waals radii (1.32 Å for H, and at least 2.4 Å for metals) and no surface tensions. The values in a vacuum are on the same structures. There most ions with two or more negative charges don't bind their last electrons, which only the basis holds in. CCSD(T) is a composite estimate of its basis limit in a vacuum, with ωB97M-V's solvation energy added: Hartree–Fock in quadruple zeta, MP2's correlation extrapolated from triple and quadruple zeta (both by PySCF), and Psi4's DLPNO-CCSD(T) less its local MP2 in triple zeta, with its normal cut-offs, but for a tight one on pairs and looser ones on triples. The bases are jun-cc-pV(n+d)Z for H, B to F and Al to Cl, cc-pwCVnZ for the d block, and aug-cc-pwCVnZ less its highest diffuse shell for the heavier p block, with core potentials from Cu on. The d block's outer cores and the heavier p block's d shells are correlated, and other cores are frozen. On 14 small reactions of ours, the local approximation was 0.014 eV (0.6% of their mean size) from canonical CCSD(T) on average, and at most 0.04 eV (3%), and bound every complex a little too weakly.", "water": "With outer waters, a water molecule's chemical potential is the step from (H₂O)₁₂ to (H₂O)₁₃, by the means of about 16 searches of each. Without them, it's that of one molecule in the continuum, at 55.34 mol/L.", "properties": "Charges, spins and Wiberg's bond orders are of ωB97M-V's orbitals in SMD, in intrinsic atomic orbitals that are built on the free atoms' Hartree–Fock orbitals. The frontier levels are that calculation's too, where the lowest empty one is often a diffuse state, and the dipole is about the centre of mass.", "tests": "Of 464 species that were searched again with twice the starts, 13 came out over 14 kJ/mol lower with outer waters, which is 2.5 powers of ten in a constant, and 13 as much higher. The largest fall was 25 kJ/mol. Of 925 searches of outer waters on ions that had several, 1 ended over 25 kJ/mol above their middle one, or the lower of two. Such a stray is left out, but wouldn't be noticed in a complex with a ligand, which nearly always has only one. In 189 reactions with no outer waters, ωB97M-V/def2-QZVPPD was 2.9 kJ/mol from the main method on average (4.2% of their free energies' mean size). In 189 reactions with no outer waters, ωB97M-V by Psi4 was 0.9 kJ/mol from the main method on average (1.3% of their free energies' mean size).", "runs": "The runs below include those on rival forms, whose warnings needn't apply to the forms that are used."}, "doubts": ["Some of these results are doubtful; see the notes after them."], "results": [{"model": "with 12 outer waters", "equation": "[Pb(NO₃)(H₂O)₄]⁺ + NO₃⁻ ⇌ [Pb(NO₃)₂(H₂O)₂] + 2 H₂O", "known_error": "Against 553 binding constants that were measured, or follow from measured constants, ωB97M-V's values with 12 outer waters were 2.5 powers of ten off on average (50% of their mean size), with a mean error of +1.8. The other methods' average misses were: PBE0-D3(BJ) 3.3, r²SCAN-D4 2.9, CCSD(T) 2.5 (on 131). Between like-charged cases that differ only in the ion or the ligand, the 2741 changes were off by 67% of their measured mean size, and 92% of the 1754 of a power of ten or more had the right sign. Within one oxidation state, the 2708 changes were off by 67% of their measured mean size, and 92% of the 1736 of a power of ten or more had the right sign. The check of ωB97M-V, whose marks were 2 powers of ten, 50% and 85%, was missed. For the 270 with a ligand that we class, like this one, as binding by one donor, the mean error was +0.3, with a standard deviation of 1.9. For the 47 with this case's charges, the mean error was +0.0, with a standard deviation of 2.1. For the 24 with this ion, the mean error was +0.6, with a standard deviation of 2.6. For the 27 with this ligand, the mean error was +0.6, with a standard deviation of 1.5.", "scatter": "Independent searches of one solute's outer waters scatter by about 6 kJ/mol, which here is a standard deviation of about 1.5 in the value.", "log₁₀ K of binding": {"ωB97M-V": 1.5, "PBE0-D3(BJ)": 3.4, "r²SCAN-D4": 2.3}, "agreement": "The 3 methods agree in sign, and span 1.9, or 127% of ωB97M-V's value. They share the structures and the model of the water, whose errors aren't in that spread."}, {"model": "with no outer waters", "equation": "[Pb(NO₃)(H₂O)₄]⁺ + NO₃⁻ ⇌ [Pb(NO₃)₂(H₂O)₂] + 2 H₂O", "known_error": "Against 553 binding constants that were measured, or follow from measured constants, ωB97M-V's values with no outer waters were 9.3 powers of ten off on average (185% of their mean size), with a mean error of +9.3. The other methods' average misses were: PBE0-D3(BJ) 10.0, r²SCAN-D4 10.1, LC-ωPBE-D3(BJ) 10.4, CCSD(T) 9.1 (on 188). Between like-charged cases that differ only in the ion or the ligand, the 2741 changes were off by 121% of their measured mean size, and 93% of the 1754 of a power of ten or more had the right sign. Within one oxidation state, the 2708 changes were off by 120% of their measured mean size, and 93% of the 1736 of a power of ten or more had the right sign. The check of ωB97M-V, whose marks were 2 powers of ten, 50% and 85%, was missed. For the 270 with a ligand that we class, like this one, as binding by one donor, the mean error was +6.9, with a standard deviation of 5.1. For the 47 with this case's charges, the mean error was +7.4, with a standard deviation of 4.2. For the 24 with this ion, the mean error was +7.2, with a standard deviation of 5.2. For the 27 with this ligand, the mean error was +2.0, with a standard deviation of 1.7.", "log₁₀ K of binding": {"ωB97M-V": 4.8, "PBE0-D3(BJ)": 3.9, "r²SCAN-D4": 4.7, "LC-ωPBE-D3(BJ)": 5.0, "CCSD(T)": 6.3}, "agreement": "The 5 methods agree in sign, and span 2.4, or 50% of ωB97M-V's value. They share the structures and the model of the water, whose errors aren't in that spread.", "in_another_continuum": {"ωB97M-V in C-PCM": 7.7}}], "free_energy's_parts_kJ_per_mol": {"ωB97M-V energy in a vacuum": -392.0, "ωB97M-V SMD solvation": 390.5, "B3LYP-D4 nuclear motion, with spin and symmetry": -26.0, "total with no outer waters": -27.5, "ωB97M-V change to the model with outer waters": 18.8, "total with 12 outer waters": -8.7}, "species": [{"species": "[Pb(NO₃)(H₂O)₄]⁺", "spin": "singlet", "coordination_number": 5, "shape": "irregular, and nearest to square pyramidal", "bonds_to_the_centre": [{"donor": "O of NO₃", "B3LYP-D4_lengths_Å": [2.593], "ωB97M-V_bond_orders": [0.22]}, {"donor": "H₂O", "B3LYP-D4_lengths_Å": [2.582, 2.589, 2.598, 2.607], "ωB97M-V_bond_orders": [0.22, 0.22, 0.21, 0.21]}], "ωB97M-V_charges_e": {"Pb": 1.39, "NO₃": -0.78, "H₂O, on average": 0.1}, "most_positive_proton": {"on": "O", "ωB97M-V_charge_e": 0.426, "B3LYP-D4_bond_length_Å": 0.972}, "ωB97M-V_levels_eV": {"highest filled": -10.443, "lowest empty": 0.472}, "ωB97M-V_dipole_D": 12.21, "ωB97M-V_SMD_solvation_energy_kJ_per_mol": -396.6, "CCSD_T1_diagnostic": 0.0151, "B3LYP-D4_zero_point_energy_kJ_per_mol": 293.1, "symmetry_number": 4, "searched": {"relaxations by the learned potential": 528, "constitutions ranked by DFT": 57, "forms that DFT began to relax": 14}, "other_forms": [{"form": "[Pb(NO₃)(H₂O)₄]⁺", "spin": "singlet", "shape": "pentagonal pyramidal", "donors": {"O of NO₃": 2, "H₂O": 4}, "free_energy_above_it_with_no_outer_waters_kJ_per_mol": {"ωB97M-V": -9.8, "PBE0-D3(BJ)": -7.7, "r²SCAN-D4": -8.1, "LC-ωPBE-D3(BJ)": -11.4}}, {"form": "[Pb(NO₃)(H₂O)₂]⁺", "spin": "singlet", "shape": "pyramidal, with the ion at the apex", "donors": {"O of NO₃": 2, "H₂O": 2}, "free_energy_above_it_with_no_outer_waters_kJ_per_mol": {"ωB97M-V": -13.2, "PBE0-D3(BJ)": -11.7, "r²SCAN-D4": -7.5, "LC-ωPBE-D3(BJ)": -19.6}}], "forms_compared_with_outer_waters": {"about": "Each is from its own search, and as DFT left it. Their free energies are by ωB97M-V and the learned potential's vibrations, and are unsure by about 10 kJ/mol. ", "forms": [{"form": "[Pb(NO₃)(H₂O)₄]⁺", "spin": "singlet", "shape": "square pyramidal", "donors": {"O of NO₃": 1, "H₂O": 4}, "free_energy_kJ_per_mol": 0}, {"form": "[Pb(NO₃)(H₂O)₄]⁺", "spin": "singlet", "shape": "octahedral", "donors": {"O of NO₃": 2, "H₂O": 4}, "free_energy_kJ_per_mol": 3}, {"form": "[Pb(NO₃)(H₂O)₅]⁺", "spin": "singlet", "shape": "capped trigonal prismatic", "donors": {"O of NO₃": 2, "H₂O": 5}, "free_energy_kJ_per_mol": 7}]}, "its_clusters_with_outer_waters": [{"hydrogen_bonds_given_to_the_outer_waters": 7, "hydrogen_bonds_taken_from_them": 5, "ωB97M-V_charge_on_them_e": 0.23, "B3LYP-D4_bonds_to_the_centre_Å": {"O of NO₃": [2.471], "H₂O": [2.52, 2.585, 2.586, 2.761]}, "ωB97M-V_chemical_potential_less_that_with_no_outer_waters_kJ_per_mol": -4.0}]}, {"species": "NO₃⁻", "spin": "singlet", "ωB97M-V_most_negative_donor's_charge_e": -0.6, "ωB97M-V_levels_eV": {"highest filled": -9.76, "lowest empty": 1.329}, "ωB97M-V_dipole_D": 0.0, "ωB97M-V_SMD_solvation_energy_kJ_per_mol": -255.6, "CCSD_T1_diagnostic": 0.0188, "B3LYP-D4_zero_point_energy_kJ_per_mol": 36.6, "symmetry_number": 6, "searched": {"relaxations by the learned potential": 132, "constitutions ranked by DFT": 1, "forms that DFT began to relax": 1}, "its_clusters_with_outer_waters": [{"hydrogen_bonds_given_to_the_outer_waters": 0, "hydrogen_bonds_taken_from_them": 5, "ωB97M-V_charge_on_them_e": -0.22, "ωB97M-V_chemical_potential_less_that_with_no_outer_waters_kJ_per_mol": 8.0}, {"hydrogen_bonds_given_to_the_outer_waters": 0, "hydrogen_bonds_taken_from_them": 5, "ωB97M-V_charge_on_them_e": -0.22, "ωB97M-V_chemical_potential_less_that_with_no_outer_waters_kJ_per_mol": 6.3}, {"hydrogen_bonds_given_to_the_outer_waters": 0, "hydrogen_bonds_taken_from_them": 6, "ωB97M-V_charge_on_them_e": -0.24, "ωB97M-V_chemical_potential_less_that_with_no_outer_waters_kJ_per_mol": 8.5}]}, {"species": "[Pb(NO₃)₂(H₂O)₂]", "spin": "singlet", "coordination_number": 6, "shape": "irregular, and nearest to pentagonal pyramidal", "bonds_to_the_centre": [{"donor": "O of NO₃", "B3LYP-D4_lengths_Å": [2.507, 2.635, 2.804, 2.815], "ωB97M-V_bond_orders": [0.25, 0.19, 0.13, 0.13]}, {"donor": "H₂O", "B3LYP-D4_lengths_Å": [2.531, 2.612], "ωB97M-V_bond_orders": [0.24, 0.2]}], "ωB97M-V_charges_e": {"Pb": 1.34, "NO₃, on average": -0.79, "H₂O, on average": 0.12}, "most_positive_proton": {"on": "O", "ωB97M-V_charge_e": 0.429, "B3LYP-D4_bond_length_Å": 0.972}, "ωB97M-V_levels_eV": {"highest filled": -10.376, "lowest empty": 0.521}, "ωB97M-V_dipole_D": 19.52, "ωB97M-V_SMD_solvation_energy_kJ_per_mol": -200.1, "CCSD_T1_diagnostic": 0.0178, "B3LYP-D4_zero_point_energy_kJ_per_mol": 203.3, "symmetry_number": 0.5, "searched": {"relaxations by the learned potential": 264, "constitutions ranked by DFT": 32, "forms that DFT began to relax": 9}, "other_forms": [{"form": "[Pb(NO₃)₂(H₂O)₄]", "spin": "singlet", "shape": "pentagonal pyramidal", "donors": {"O of NO₃": 2, "H₂O": 4}, "free_energy_above_it_with_no_outer_waters_kJ_per_mol": {"ωB97M-V": 20.2, "PBE0-D3(BJ)": 15.8, "r²SCAN-D4": 14.7, "LC-ωPBE-D3(BJ)": 26.1}}, {"form": "[Pb(NO₃)₂(H₂O)]", "spin": "singlet", "shape": "square pyramidal", "donors": {"O of NO₃": 4, "H₂O": 1}, "free_energy_above_it_with_no_outer_waters_kJ_per_mol": {"ωB97M-V": 1.1, "PBE0-D3(BJ)": -0.8, "r²SCAN-D4": 3.2, "LC-ωPBE-D3(BJ)": -1.7}}], "B3LYP-D4_harmonic_wavenumbers_cm⁻¹": "103i 30 41 51 53 57 67 85 88 94 99 106 124 135 160 193 223 355 383 431 472 726 727 745 752 823 826 1097 1103 1319 1326 1441 1463 1565 1577 3744 3749 3824 3826", "B3LYP-D4_atoms_Å": "Pb 0.000 0.000 0.000; O -2.455 -0.071 -0.503; N -2.758 1.142 -0.744; O -1.845 1.997 -0.687; O -3.918 1.444 -1.022; O -1.339 0.879 2.315; N -1.503 -0.285 2.752; O -1.065 -1.252 2.060; O -2.075 -0.495 3.826; O -0.345 -2.420 -0.659; O -0.114 -0.060 -2.609; H -0.349 -3.003 0.117; H 0.367 -2.756 -1.229; H -0.184 0.844 -2.959; H -0.936 -0.495 -2.890", "forms_compared_with_outer_waters": {"about": "Each is from its own search, and as DFT left it. Their free energies are by ωB97M-V and the learned potential's vibrations, and are unsure by about 10 kJ/mol. ", "forms": [{"form": "[Pb(NO₃)₂(H₂O)₂]", "spin": "singlet", "shape": "square pyramidal", "donors": {"O of NO₃": 3, "H₂O": 2}, "free_energy_kJ_per_mol": 0}, {"form": "[Pb(NO₃)₂(H₂O)₄]", "spin": "singlet", "shape": "pentagonal pyramidal", "donors": {"O of NO₃": 2, "H₂O": 4}, "free_energy_kJ_per_mol": 9}]}, "its_clusters_with_outer_waters": [{"its_form_in_this_cluster": {"form": "[Pb(NO₃)₂(H₂O)₂]", "spin": "singlet", "shape": "square pyramidal", "donors": {"O of NO₃": 3, "H₂O": 2}}, "hydrogen_bonds_given_to_the_outer_waters": 4, "hydrogen_bonds_taken_from_them": 6, "ωB97M-V_charge_on_them_e": 0.11, "B3LYP-D4_bonds_to_the_centre_Å": {"O of NO₃": [2.579, 2.735, 2.887], "H₂O": [2.499, 2.523]}, "ωB97M-V_chemical_potential_less_that_with_no_outer_waters_kJ_per_mol": 4.3}], "the_first_cluster's_B3LYP-D4_atoms_Å": "Pb 0.000 0.000 0.000; O -2.553 0.275 -0.233; N -2.753 1.534 -0.237; O -1.750 2.286 -0.220; O -3.899 1.976 -0.258; O -1.955 1.245 2.845; N -2.051 0.002 2.872; O -1.141 -0.712 2.381; O -3.051 -0.540 3.389; O -0.401 -2.379 -0.650; O 0.041 0.178 -2.516; H -0.651 -2.901 0.159; H 0.521 -2.684 -0.863; H -0.268 1.086 -2.768; H -0.618 -0.480 -2.865; O 2.234 -2.851 -0.966; H 2.657 -3.598 -1.415; H 2.505 -2.026 -1.461; O -0.828 2.721 -2.920; H -0.120 3.376 -3.021; H -1.157 2.842 -2.009; O -1.623 -1.883 -3.100; H -1.277 -2.249 -2.257; H -2.546 -1.624 -2.877; O 0.731 2.163 2.554; H -0.190 1.838 2.633; H 1.294 1.357 2.565; O 1.381 3.203 0.108; H 1.053 2.875 0.984; H 0.628 3.108 -0.495; O 2.756 -0.523 -2.190; H 1.857 -0.267 -2.484; H 2.945 0.084 -1.429; O -0.755 -3.765 1.640; H -1.575 -3.616 2.180; H -0.678 -4.726 1.540; O 1.824 -2.566 1.796; H 2.054 -2.690 0.849; H 0.913 -2.921 1.872; O 3.239 1.132 -0.070; H 2.616 1.896 -0.099; H 3.041 0.697 0.790; O 2.481 -0.008 2.372; H 3.155 -0.051 3.066; H 2.195 -0.947 2.215; O -2.985 -3.323 3.127; H -3.041 -2.345 3.220; H -3.796 -3.577 2.659; O -4.114 -1.037 -2.191; H -3.712 -0.614 -1.404; H -4.667 -1.750 -1.837"}], "notes_on_the_results": {"doubts": ["[Pb(NO₃)₂(H₂O)₂]: It has an imaginary wavenumber of 103i cm⁻¹, which was counted as real, so it may not be a minimum."]}, "run_times": ["a search by a learned potential (OrbMol-v2, with a cheap continuum), with single points by B3LYP-D4 in C-PCM water in PySCF, 3 runs (3 to 20 atoms): 18 to 290 s each on 8 vCPUs (AMD EPYC).", "relaxation of the likeliest forms by B3LYP-D4 in C-PCM water, in PySCF, 5 runs (15 to 24 atoms): 176 to 949 s each on 8 vCPUs (AMD EPYC, Intel Xeon).", "a search by a learned potential (OrbMol-v2, with a cheap continuum), with single points and forces by B3LYP-D4 in C-PCM water in PySCF, 2 runs (20 to 23 atoms): 381 to 563 s each on 8 vCPUs (AMD EPYC).", "relaxation of the likeliest forms by B3LYP-D4 in C-PCM water, in PySCF, 2 runs (3 to 4 atoms): 17 to 21 s each on 4 vCPUs (AMD EPYC).", "vibrations by B3LYP-D4 in C-PCM water, in PySCF, 3 runs (3 to 11 atoms): 5 to 263 s each on 4 vCPUs (AMD EPYC, Intel Xeon).", "def2-TZVPD single points in PySCF, in four functionals in SMD water, and in ωB97M-V also in C-PCM and a vacuum, 15 runs (3 to 23 atoms): 11 to 1,031 s each on 4 vCPUs (AMD EPYC, Intel Xeon).", "vibrations by B3LYP-D4 in C-PCM water, in PySCF, 5 runs (12 to 21 atoms): 164 to 586 s each on 16 vCPUs (AMD EPYC).", "a search for forms with more bound waters by a learned potential (OrbMol-v2, with a cheap continuum), with single points by B3LYP-D4 in C-PCM water in PySCF, 2 runs (20 to 24 atoms): 89 to 96 s each on 8 vCPUs (AMD EPYC).", "a search of outer waters by a learned potential (OrbMol-v2, with a cheap continuum), 8 runs (40 to 57 atoms): 492 to 1,613 s each on 32 vCPUs (AMD EPYC, Intel Xeon).", "relaxation with outer waters by B3LYP-D4 in C-PCM water, in PySCF, 8 runs (40 to 57 atoms): 320 to 1,550 s each on 16 vCPUs (AMD EPYC, Intel Xeon).", "def2-TZVPD single points in PySCF, in three functionals in SMD water, 5 runs (51 to 57 atoms): 592 to 926 s each on 32 vCPUs (AMD EPYC, Intel Xeon).", "vibrations with outer waters by B3LYP-D4 in C-PCM water, in PySCF, 7 runs (40 to 53 atoms): 1,091 to 2,414 s each on 32 vCPUs (AMD EPYC, Intel Xeon).", "def2-TZVPD single points in PySCF, in three functionals in SMD water, 3 runs (40 atoms): 1,095 to 1,129 s each on 8 vCPUs (Intel Xeon).", "a search by a learned potential (OrbMol-v2, with a cheap continuum), with single points and forces by B3LYP-D4 in C-PCM water in PySCF (24 atoms): 673 s on 16 vCPUs (AMD EPYC)."]}